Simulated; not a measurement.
{"formula": "AgZnInTe3", "space_group": "Cm", "property": "lattice thermal conductivity", "of": {"temperature_K": 600}, "method": {"name": "the phonons' Boltzmann equation with three-phonon, four-phonon and isotope scattering, and wave-like tunnelling between branches, on forces from r²SCAN+rVV10", "program": "The DFT code, phono3py 4.13 and FourPhonon 1.3, with our own scripts for the force constants", "known_error": "In our tests near 300 K, some in PBEsol, crystals that were too anharmonic for this method or had imaginary modes came out at 0.3 to 4 times the measured value."}, "notes": ["The crystal is taken as perfectly ordered, and any mixing of its elements on one kind of site, as in a solid solution, would usually lower the conductivity, and greatly if their masses differ widely.", "An element's sites are numbered in the order in which the structure lists them.", "Wavevectors q are in the reciprocal axes of the conventional cell.", "The values leave out spin–orbit coupling.", "The remaining notes are on the crystal's structure and ground state.", "r²SCAN+rVV10 puts Cu's and Ag's filled d levels too high, so such a compound's gap is typically 0.6 to 1.1 eV too narrow, and can close.", "With spin–orbit coupling a gap in r²SCAN+rVV10 is usually too narrow, so it needn't be nearer the real one than the gap without."], "caution": "Some of these results are doubtful; see the notes after them.", "structure": {"cell": {"a": 14.823, "b": 4.45, "c": 6.367, "beta": 115.52}, "sites": [["Ag", "2a", 0, 0, 0], ["Zn", "2a", 0.3389, 0, 0.3382], ["In", "2a", 0.6688, 0, 0.6552], ["Te", "2a", 0.1746, 0, 0.9364], ["Te", "2a", 0.4945, 0, 0.2489], ["Te", "2a", 0.8377, 0, 0.5656]], "relaxed_in": "r²SCAN+rVV10", "starting_structure": "a calculated one, made by putting other elements into a structure from the Materials Project or the Crystallography Open Database and relaxing it with the learned potential PET-OMat"}, "values": {"conductivity_W_per_m_K": null}, "ground_state": {"method": "r²SCAN+rVV10", "program": "dft", "energy_above_hull_meV_per_atom": 14, "magnetic_order": "none"}, "notes_on_the_results": {"notes": ["The conductivity isn't settled, since in displacements as large as thermal motion's at 600 K the cubic forces are 32.7% of the harmonic ones, and we trust force constants of the lattice at rest only up to 30%. Its phonons' widths are on average 7.4% of their frequencies. The fitted force constants give no imaginary phonon.", "The solution itself came to 1.01 W/(m K), as a mean over directions. That and the figures below may be far off, and count as no values. In our tests, crystals that were too anharmonic mostly came out at 0.4 to 0.9 times their measured conductivities, but CuI at 4 times. The force constants were fitted to the forces in 244 randomly displaced supercells, with Born charges found by perturbation theory with r²SCAN.", "By direction, the solution came to 0.97 W/(m K) along a, 1.10 along b and 0.93 along c, and its principal values are 0.93, 1.00 and 1.10. The lowest lies 17° from c.", "The heat capacity is 1.30 MJ/(m³ K). In displacements as large as classical thermal motion's, the cubic forces are 33% of the harmonic ones. The strongest bonds set that figure, which says little of a loosely held atom. Over all the modes, most of which carry little heat, the phonons' widths are on average 7.4% of their frequencies, and would be 4.1% without four-phonon scattering. Four-phonon collisions make 40% of the scattering of those that carry the heat.", "Half of the heat is carried by phonons below 21 cm⁻¹, and nine tenths below 66, in a spectrum that reaches 199. Half is carried by free paths of over 26 nm, in modes that hold 0.61% of the heat capacity. Half is carried by phonons that are faster than 1.6 km/s, and half by those that live longer than 14 ps. These medians follow whichever modes still carry the heat, so more scattering can raise them.", "By frequency, in steps of 10 cm⁻¹ from zero, the shares of the heat are 15, 32, 15, 10, 11, 5, 3, 3 and 2%, with 4% above 90. By branch, counted from the lowest at each wavevector, the first 6 carry 26, 30, 12, 9, 6 and 4%, and the other 12 together 13%.", "These are the 8 modes with the largest shares of the heat on this mesh of 2,210 wavevectors, each with its number of equivalent wavevectors, its frequency, speed and lifetime, and their joint share: branch 1 at q = (2/13, 0, −1/13), ×2, 8 cm⁻¹, 1.8 km/s, 230 ps, 3.0%; branch 3 at q = (1/5, 0, 0), ×2, 17 cm⁻¹, 3.4 km/s, 52 ps, 2.5%; branch 2 at q = (1/5, 0, 0), ×2, 10 cm⁻¹, 2.0 km/s, 130 ps, 2.1%; branch 3 at q = (3/65, 0, 1/13), ×2, 18 cm⁻¹, 3.5 km/s, 37 ps, 1.9%; branch 2 at q = (2/13, 0, −1/13), ×2, 8 cm⁻¹, 1.8 km/s, 150 ps, 1.8%; branch 2 at q = (2/13, 1/17, −1/13), ×4, 11 cm⁻¹, 2.1 km/s, 58 ps, 1.8%; branch 1 at q = (3/65, 0, 1/13), ×2, 8 cm⁻¹, 1.6 km/s, 150 ps, 1.7%; branch 2 at q = (3/65, 0, 1/13), ×2, 8 cm⁻¹, 1.7 km/s, 140 ps, 1.6%. The modes nearest Γ also stand for the longer waves that the mesh misses, so their shares, and those of the lowest frequencies, depend on the mesh. The four-phonon rates are sampled at random, so the lifetime and share of a mode that is scattered mostly that way can be far off.", "It would be 82% higher without four-phonon scattering, the same with one isotope of each element, and 1% lower by relaxation times, which treat every collision as resisting the flow. The rise without four-phonon scattering is more than those collisions' share suggests, partly since it rests on modes with little other scattering, which are sampled coarsely. Tunnelling between modes gives 11% of it, or 0.11 W/(m K), which is left out of the shares of the heat above. Our own correction for the longest sound waves, which phono3py's mesh samples poorly, gives 12% of the conductivity. In grains of 100 nm, whose walls scatter every phonon, it is 0.72 W/(m K), or 71% as much. Of the heat in those grains, tunnelling aside, half is carried below 32 cm⁻¹ and nine tenths below 77, and the lowest three branches carry 56%. With the bulk crystal's tunnelling, the conductivity within such a grain is 0.67 W/(m K) along a, 0.88 along b and 0.62 along c. Tunnelling isn't calculated again for the mean values without four-phonon scattering, with one isotope of each element and in grains, but is held at 0.11 W/(m K).", "By the fitted force constants, the lowest optical mode at Γ is 28 cm⁻¹, moving the atoms mostly along b, with 45% of its kinetic energy on Te (27% on Te2) and 39% on Ag; and the lowest mode of the waves that double the cell, at the zone-boundary point q = (1, 0, 0), is 22 cm⁻¹, moving the atoms mostly along b, with 53% of its kinetic energy on Ag and 46% on Te (44% on Te2). Under 40 cm⁻¹ the fit can be off by tens of cm⁻¹, and can hide a weak instability.", "At 600 K its phonons are strongly damped. Heat then also shifts their frequencies, which is left out, and can change the value by a third or more.", "A separate calculation of its harmonic spectrum, by frozen waves, found no imaginary mode at its own wavevectors."]}, "run_times": {"this_property": ["Drawing of randomly displaced supercells: 1 s on 4 vCPUs (Intel Xeon).", "r²SCAN+rVV10 single point, 174 runs: from 8 s (30 atoms, 8 k-points) to 20 s (30 atoms, 12 k-points) on 16 vCPUs (AMD EPYC), summing to 38 min.", "r²SCAN+rVV10 single point, 74 runs: from 14 s (18 atoms, 12 k-points) to 40 s (24 atoms, 9 k-points) on 4 vCPUs (AMD EPYC), summing to 28 min.", "r²SCAN DFPT permittivity and Born charges with their ground state (6 atoms, 192 k-points, further k-points of its own for the field's response): 6 s on one H100 GPU.", "phono3py and FourPhonon, phonon Boltzmann transport with three-phonon scattering and randomly sampled four-phonon processes, after a fit of force constants to given forces (6 atoms, 2,210 three-phonon q-points): 7.0 min on 16 vCPUs (AMD EPYC).", "Together these used 14 vCPU-hours and 6 s of an H100."]}}